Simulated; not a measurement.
{"formula": "Zn2Sn2As3P", "space_group": "C2", "property": "surface energy and band edges", "of": {"face": "(1 0 0)", "termination": "half a plane of As, with ZnSn at 1.48 Å beneath it as cut"}, "method": {"name": "r²SCAN+rVV10 on a slab, with HSE06 for the band edges that are marked so", "program": "dft", "known_error": "In our tests on ten faces, ionisation energies were on average 0.4 eV off in HSE06 and 0.8 in r²SCAN, and up to 1.1 and 1.7 too low (MgO), and seven faces' affinities 0.3 and 0.4 eV off on average, and up to 0.9 and 1.2; the surface energy is untested."}, "notes": ["The cut leaves half of one plane on each side, and a face that ends in a whole plane can have very different values.", "The cut breaks 6.0 Sn–As (2.60 to 2.61 Å) and 6.0 Zn–As (2.45 to 2.46 Å) bonds per nm², for the two new faces together.", "The slab is bare and stoichiometric. A learned potential (PET-OMat) chose its cut and starting positions, from which r²SCAN+rVV10 relaxed it, with its middle held. A reconstruction may have been missed.", "The values leave out spin–orbit coupling."], "caution": "Some of these results are doubtful; see the notes after them.", "values": {"surface_energy_J_per_m2": 0.88, "ionisation_energy_eV": 5.1, "electron_affinity_eV": 4.52, "ionisation_energy_hse06_eV": 5.27, "electron_affinity_hse06_eV": 4.3, "gap_at_face_eV": 0.58, "tensile_surface_stress_averaged_over_directions_N_per_m": 1.1, "outer_atoms_move_out_from_slab_middle_A": {"As": 0.07}}, "structure": {"cell": {"a": 12.968, "b": 5.792, "c": 5.775, "beta": 116.44}, "sites": [["Zn", "4c", 0.1206, 0, 0.8604], ["Sn", "4c", 0.1244, 0.4877, 0.3776], ["As", "2a", 0, 0.7662, 0], ["As", "4c", 0.2499, 0.7416, 0.7769], ["P", "2b", 0, 0.2252, 0.5]], "relaxed_in": "r²SCAN+rVV10", "starting_structure": "a calculated one from the Open Quantum Materials Database", "slab": {"atoms": 64, "thickness_A": 23.2, "surface_cell": {"a": 5.79, "b": 11.55, "gamma": 90.0}}}, "ground_state": {"method": "r²SCAN+rVV10", "program": "dft", "energy_above_hull_meV_per_atom": 2, "magnetic_order": "none"}, "notes_on_the_results": {"notes": ["Relaxing forms new As–As bonds of 2.50 Å.", "It moves Sn atoms by up to 1.0 Å, so the values are of a face that has rearranged, and may no longer end as it was cut.", "The remaining notes are on the crystal's structure and ground state.", "At its size, the gap in r²SCAN+rVV10 is typically 20 to 40% too narrow, by our tests, and can be under half the real one."]}, "run_times": {"this_property": ["The learned potential PET-OMat, first guess at the structure, which DFT may not use (8 atoms): 10 s on 4 vCPUs (AMD EPYC).", "The learned potential PET-OMat, screening and relaxations of candidate slabs, 3 runs (at most 128 atoms): from 52 s (1 face) to 5.4 min (15 faces) on 16 vCPUs, summing to 7.7 min.", "r²SCAN+rVV10 single point, 23 runs: from 16 s (16 atoms, 84 k-points) to 8.1 min (64 atoms, 40 k-points, cell with vacuum) on 16 vCPUs (AMD EPYC), summing to 33 min.", "r²SCAN+rVV10 single point, 3 runs: from 22 s (8 atoms, 140 k-points) to 45 s (16 atoms, 105 k-points) on 4 vCPUs (AMD EPYC), summing to 90 s.", "r²SCAN+rVV10 relaxation in a fixed cell, 9 runs (cell with vacuum): from 51 s (24 atoms, 16 k-points, 7 steps) to 3.5 min (64 atoms, 12 k-points, 8 steps) on 16 vCPUs (AMD EPYC), summing to 16 min.", "r²SCAN+rVV10 single point with band energies, 3 runs (64 atoms, cell with vacuum): from 2.7 min (12 k-points, bands at 17 k-points) to 3.1 min (15 k-points, bands at 18 k-points) on 16 vCPUs (AMD EPYC), summing to 8.6 min.", "r²SCAN+rVV10 single point with band energies, 2 runs (8 atoms, bands at 1 k-point): 14 s (75 k-points) and 19 s (5×5×5 k-mesh) on 4 vCPUs (AMD EPYC).", "HSE06 single point with band energies (8 atoms, 75 k-points, bands at 3 k-points): 21 s on 16 vCPUs (AMD EPYC).", "HSE06 single point, 2 runs (cell with vacuum): 17 min (24 atoms, 12 k-points) and 98 min (48 atoms, 6 k-points) on 16 vCPUs (AMD EPYC).", "HSE06 single point, 2 runs (48 atoms, 6 k-points, cell with vacuum): 35 to 41 min each on 32 vCPUs (AMD EPYC).", "Together these used 89 vCPU-hours.", "These runs were for 5 cuts of its faces together."]}}